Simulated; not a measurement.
{"formula": "CaY4Si3O13", "space_group": "P6_3", "property": "lattice thermal conductivity", "of": {"temperature_K": 300}, "method": {"name": "the phonons' Boltzmann equation with three-phonon, four-phonon and isotope scattering, and wave-like tunnelling between branches, on forces from r²SCAN", "program": "The DFT code, phono3py 4.13 and FourPhonon 1.3, with our own scripts for the force constants", "known_error": "In our test of r²SCAN near 300 K on 7 crystals with such strongly damped phonons, it was typically a factor of 1.4 from the measured value, and mostly too low."}, "notes": ["The crystal is taken as perfectly ordered, and any mixing of its elements on one kind of site, as in a solid solution, would usually lower the conductivity, and greatly if their masses differ widely.", "The conductivity is a mean over directions, for the perfect lattice as it is at 0 K, whether or not that survives to this temperature.", "The force constants were fitted to the forces in 48 randomly displaced supercells, with Born charges found by perturbation theory with r²SCAN.", "The strongest bonds set the cubic forces' share, which says little of a loosely held atom.", "The carriers' medians are weighted by the heat that each mode carries, and that of the free path needn't be the product of the other two. These medians follow whichever modes still carry the heat, so more scattering can raise them.", "Branches are counted from the lowest at each wavevector.", "The phonons' mesh has 125 wavevectors, and a listed mode's share of the heat is that of all its equivalent wavevectors together. The modes nearest Γ also stand for the longer waves that the mesh misses, so their shares, and those of the lowest frequencies, depend on the mesh. The four-phonon rates are sampled at random, so the lifetime and share of a mode that is scattered mostly that way can be far off.", "Tunnelling between branches is in the conductivity, and is left out of the shares of the heat and of the medians.", "An element's sites are numbered in the order in which the structure lists them.", "Wavevectors q are in the reciprocal axes of the conventional cell.", "The remaining notes are on the crystal's structure and ground state.", "The gap in r²SCAN is typically 20 to 30% too narrow, by our tests."], "caution": "Some of these results are doubtful; see the notes after them.", "structure": {"cell": {"a": 9.346, "c": 6.79}, "sites": [["Ca", "2b", "1/3", "2/3", 0.0006], ["Y", "2b", "1/3", "2/3", 0.4972], ["Y", "6c", 0.0031, 0.7661, 0.2471], ["Si", "6c", 0.0273, 0.6288, 0.7493], ["O", "2a", 0, 0, 0.2445], ["O", "6c", 0.0893, 0.751, 0.558], ["O", "6c", 0.0914, 0.7547, 0.9364], ["O", "6c", 0.1255, 0.5261, 0.7402], ["O", "6c", 0.1705, 0.4865, 0.2561]], "relaxed_in": "r²SCAN", "starting_structure": "a guess, made by putting other elements into another crystal's structure, and relaxing or resizing it with learned potentials"}, "values": {"conductivity_W_per_m_K": 1.4, "conductivity_by_axis_W_per_m_K": {"a": 1.4, "b": 1.4, "c": 1.6}, "isotopically_pure_conductivity_W_per_m_K": 1.5, "conductivity_in_100_nm_grains_W_per_m_K": 1.4, "conductivity_by_axis_within_one_100_nm_grain_W_per_m_K": {"a": 1.3, "b": 1.3, "c": 1.5}, "frequency_below_which_heat_is_carried_in_100_nm_grains_cm-1": {"50%": 75, "90%": 318}, "percent_of_heat_by_the_lowest_three_branches_in_100_nm_grains": 38, "lattice_thermal_diffusivity_mm2_per_s": 0.6, "isochoric_heat_capacity_MJ_per_m3_K": 2.41, "heat_carriers": {"median_free_path_nm": 4.0, "median_speed_km_per_s": 2.7, "median_lifetime_ps": 1.5, "percent_of_heat_capacity_that_carries_half_the_heat": 0.59}, "frequency_below_which_heat_is_carried_cm-1": {"50%": 75, "90%": 306}, "percent_of_heat_by_frequency_cm-1": {"0 to 50": 27, "50 to 100": 37, "100 to 150": 10, "150 to 200": 9, "200 to 250": 4, "250 to 300": 3, "300 to 350": 3, "350 to 400": 0, "400 to 450": 1, "450 to 500": 2, "over 500": 4}, "percent_of_heat_by_branch": {"1": 9, "2": 29, "3": 2, "4": 2, "5": 19, "6": 1, "7 to 126": 37}, "modes_that_carry_the_most_heat": [{"branch": 2, "at": "q = (1/5, 0, 0)", "equivalent_wavevectors": 6, "frequency_cm-1": 33, "speed_km_per_s": 3.8, "lifetime_ps": 12, "percent_of_heat": 15.0}, {"branch": 5, "at": "q = (0, 0, 1/5)", "equivalent_wavevectors": 2, "frequency_cm-1": 76, "speed_km_per_s": 7.2, "lifetime_ps": 5.1, "percent_of_heat": 10.8}, {"branch": 5, "at": "q = (1/5, 0, 0)", "equivalent_wavevectors": 6, "frequency_cm-1": 56, "speed_km_per_s": 6.0, "lifetime_ps": 2.4, "percent_of_heat": 7.6}, {"branch": 2, "at": "q = (1/5, 0, 1/5)", "equivalent_wavevectors": 12, "frequency_cm-1": 48, "speed_km_per_s": 3.4, "lifetime_ps": 2.4, "percent_of_heat": 4.9}, {"branch": 1, "at": "q = (1/5, 0, 1/5)", "equivalent_wavevectors": 12, "frequency_cm-1": 46, "speed_km_per_s": 3.5, "lifetime_ps": 1.9, "percent_of_heat": 4.2}, {"branch": 2, "at": "q = (1/5, 1/5, 0)", "equivalent_wavevectors": 6, "frequency_cm-1": 54, "speed_km_per_s": 3.2, "lifetime_ps": 3.8, "percent_of_heat": 2.8}, {"branch": 2, "at": "q = (2/5, 0, 1/5)", "equivalent_wavevectors": 12, "frequency_cm-1": 67, "speed_km_per_s": 2.6, "lifetime_ps": 1.8, "percent_of_heat": 1.6}, {"branch": 2, "at": "q = (1/5, 1/5, 1/5)", "equivalent_wavevectors": 12, "frequency_cm-1": 61, "speed_km_per_s": 2.7, "lifetime_ps": 1.4, "percent_of_heat": 1.5}], "heat_capacity_weighted_anharmonic_linewidth_percent_of_frequency": 4.3, "cubic_forces_at_classical_thermal_displacements_percent_of_harmonic": 14, "four_phonon_percent_of_heat_carrying_phonons_scattering": 20, "tunnelling_percent_of_conductivity": 51}, "ground_state": {"method": "r²SCAN", "program": "dft", "energy_above_hull_meV_per_atom": 0, "magnetic_order": "none"}, "notes_on_the_results": {"notes": ["The conductivity would be 16% higher without four-phonon scattering, and unchanged in the relaxation-time approximation.", "Our own correction for the longest sound waves, which phono3py's mesh samples poorly, gives 9% of the conductivity.", "The grains' walls are taken to scatter every phonon. The conductivity in grains includes 0.74 W/(m K) of tunnelling, which was calculated again with the walls' scattering added to the modes' widths. The values by axis within one grain include tunnelling.", "Tunnelling isn't calculated again for the mean values without four-phonon scattering and with one isotope of each element, but is held at 0.73 W/(m K).", "By the fitted force constants, the lowest optical mode at Γ is 39 cm⁻¹, with 48% of its kinetic energy on O (23% on O2) and 37% on Y (29% on Y1); and the lowest mode of the waves that double the cell, at M, is 45 cm⁻¹, with 58% of its kinetic energy on O (20% on O2 and 16% on O3) and 30% on Y (16% on Y1 and 14% on Y2). Under 40 cm⁻¹ the fit can be off by tens of cm⁻¹, and can hide a weak instability. A mode can be low because its atoms are heavy, so these shares needn't show which atom is held most loosely.", "At 300 K its phonons are strongly damped. Heat then also shifts their frequencies, which is left out, and can change the value by a third or more.", "A separate calculation of its harmonic spectrum, by frozen waves, found no imaginary mode at its own wavevectors."]}, "run_times": {"this_property": ["Drawing of randomly displaced supercells: 5 s on 4 vCPUs (Intel Xeon).", "r²SCAN single point, 52 runs: from 10 s (126 atoms, 4 k-points) to 46 s (210 atoms, 4 k-points) on 16 vCPUs, summing to 22 min.", "r²SCAN DFPT permittivity and Born charges with their ground state (42 atoms, 36 k-points, further k-points of its own for the field's response): 30 s on 16 vCPUs (AMD EPYC).", "phono3py and FourPhonon, phonon Boltzmann transport with three-phonon scattering and randomly sampled four-phonon processes, after a fit of force constants to given forces (42 atoms, 125 three-phonon q-points): 7.7 min on 16 vCPUs (AMD EPYC).", "Together these used 8.0 vCPU-hours."]}}